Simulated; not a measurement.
{"material": "amorphous SiO₂/largely crystalline HfO₂ with an oxide layer of 75% La and 25% Tl", "family": "dipole layers between amorphous silica and largely crystalline hafnia", "design": {"dopant": "Tl", "codopant": "La", "share": 75}, "added_cations_1e14_per_cm2": {"La": 5.44, "Tl": 1.81}, "method": "Learned potentials made this structure. NEP89 quenched the two films, and PET-MAD relaxed them, and then, with every mass set to 25 u, melted the middle of the stack at 5000 K, held it at 3200 K for 4.5 ps, cooled it to 1400 K in 9 ps and then to 100 K, and relaxed it. r²SCAN at 500 eV (PAW, Γ point, dipole correction) then relaxed it for up to 12 steps, towards 0.12 eV/Å. Atoms tagged 0 stayed where the potentials put them, and those tagged 2 moved as one body. The undoped stacks' and crystalline oxides' values were calculated beforehand in the DFT code, with the same PAW files. A threshold shift is the vacuum step of a blank, which is the same stack with a layer of HfO₂, less this stack's.", "check_against_measurements": "This method missed its check: for six elements, differences between mean shifts were 0.32 V off, where 0.25 was allowed and predicting no change gives 0.44. That supports a large change's direction, and not its size. The other quantities are unchecked. No measured shift was compared for Tl.", "limits": "There is no silicon channel, gate metal or fixed charge, and the layer was put at the interface by hand. The potentials have no explicit long-range electrostatics. PET-MAD's energies favour large dipoles more than r²SCAN's do, so it probably exaggerates differences between layers. The slab's free faces can set its gap. The melt's height is fixed by an assumed volume for each oxide, which the added thickness mostly repeats.", "note": "This is one small glass. Its step scatters from glass to glass by 0.6 to 1.2 V, depending on the layer, so only the mean of many is a prediction. A state's shares are as the DFT code divides it among the atoms, and another division would give other shares.", "zero_of_the_shifts": "The blank only adds HfO₂ to HfO₂, which should shift nothing, yet its vacuum step lies 0.26 ± 0.05 V from that of the stack with no layer, for an unknown cause. So the zero of these shifts is unsure by about that much, and those from the blank were mostly more negative than the measured ones.", "threshold_shift_of_all_cells_V": {"mean": -0.825, "standard_error": 0.069, "cells": 127, "mean_from_the_stack_with_no_layer": -0.556}, "r2SCAN": {"vacuum_step_hafnia_less_silica_eV": -0.406, "slab_gap_eV": 4.182, "highest_filled_state_shares": {"Si": 0.0, "O": 0.95, "Hf": 0.04, "La": 0.0, "Tl": 0.0}, "lowest_empty_state_shares": {"Si": 0.06, "O": 0.44, "Hf": 0.01, "La": 0.13, "Tl": 0.35}, "threshold_shift_V": -1.22, "largest_force_left_eV_per_angstrom": 0.455, "dopants": {"La": {"effective_coordination_number": 5.32, "oxygen_bond_angstrom": 2.413, "share_of_its_oxygens_on_Si": 0.52, "share_of_its_oxygens_on_Hf": 0.59}, "Tl": {"effective_coordination_number": 3.15, "oxygen_bond_angstrom": 2.709, "share_of_its_oxygens_on_Si": 0.86, "share_of_its_oxygens_on_Hf": 0.14}}, "Si_O_Si_bridges": 41, "oxygens_on_one_Si": 14, "O_O_bonds": 0}, "structure_from_the_learned_potentials": {"cell_angstrom": [10.5, 10.5, 29.0], "elements": "Si Si O O Si O O Si O Si Si Si O O O O Si Si O O O O Si O O O O O Si O Si O O O O O Si O Si O Si O O O O O O O O O Si O Si Si Si Si O Si O O O O O Si Si O O O O O O Si O O O O O O Hf O O O O O Hf O O Hf O Hf O O Hf O O O Hf Hf O Hf Hf O O Hf O O O O Hf Hf O Hf Hf Hf O O O O Hf O O O O O O O Hf O Hf Hf O O Hf O O O O Hf Hf Hf O Hf O O La La O O Tl La O O La La La O Tl O O O O O", "tags": "100111101110010111010010101001011010100111000111111010001110000100111010112212212112222221111121121222211212222121211112221111112122212121211122111111111111111111", "positions_angstrom": [[6.704, 5.457, 15.536], [10.06, 7.42, 6.195], [2.42, 7.739, 7.333], [3.528, 7.922, 9.628], [9.671, 8.172, 13.137], [0.283, 3.321, 9.246], [9.11, 5.955, 9.601], [6.4, 3.985, 6.741], [8.305, 3.659, 10.332], [2.836, 1.583, 11.749], [5.856, 2.039, 11.992], [7.18, 6.887, 5.889], [9.618, 8.591, 7.247], [4.431, 1.408, 11.647], [2.889, 2.609, 8.258], [1.108, 9.68, 10.259], [9.589, 2.588, 10.119], [7.855, 4.913, 9.404], [6.654, 5.325, 5.799], [10.114, 4.979, 11.937], [2.307, 5.9, 5.538], [6.117, 7.909, 5.158], [5.147, 4.901, 10.844], [0.992, 3.598, 6.732], [4.238, 4.048, 9.85], [8.722, 7.001, 5.329], [9.536, 7.52, 11.594], [6.251, 1.048, 8.305], [8.091, 9.01, 7.612], [5.786, 3.737, 11.806], [3.432, 8.661, 8.184], [2.265, 1.39, 10.257], [2.288, 0.218, 12.53], [0.709, 1.144, 8.179], [6.478, 5.561, 10.117], [4.889, 4.062, 7.311], [10.198, 6.165, 10.893], [2.571, 5.163, 8.012], [4.986, 8.916, 5.783], [1.311, 6.42, 10.448], [1.692, 0.296, 9.204], [0.167, 9.451, 12.812], [0.806, 8.001, 5.291], [0.138, 6.085, 6.956], [6.625, 2.439, 6.16], [2.039, 8.021, 16.411], [6.819, 1.19, 10.902], [7.215, 4.131, 16.521], [9.907, 2.108, 11.594], [8.802, 1.469, 9.2], [2.784, 7.062, 10.81], [2.778, 10.134, 8.176], [1.466, 9.471, 11.867], [1.266, 2.675, 8.066], [3.678, 4.028, 8.378], [6.469, 0.862, 6.68], [4.05, 6.059, 11.343], [2.875, 9.396, 16.398], [6.367, 1.925, 13.498], [7.447, 4.266, 7.941], [7.717, 10.283, 6.624], [4.834, 8.659, 7.389], [3.55, 8.438, 5.096], [7.392, 0.734, 9.437], [1.484, 5.181, 6.786], [7.299, 7.582, 7.374], [2.395, 2.774, 12.686], [7.75, 9.605, 9.14], [8.237, 8.666, 13.712], [5.354, 0.035, 5.756], [2.432, 8.147, 11.978], [2.321, 7.546, 5.719], [5.708, 9.335, 18.086], [6.879, 0.898, 16.412], [3.896, 4.194, 23.852], [6.341, 7.688, 23.9], [5.546, 2.548, 18.132], [6.661, 5.936, 22.088], [7.778, 0.688, 22.368], [2.937, 6.087, 18.247], [3.94, 5.933, 21.892], [0.119, 0.77, 19.935], [0.115, 7.676, 20.064], [9.194, 9.436, 21.891], [7.778, 4.188, 22.374], [9.148, 7.689, 23.849], [3.894, 0.689, 23.843], [2.529, 7.686, 22.37], [6.336, 0.684, 23.893], [9.058, 2.847, 16.479], [8.069, 0.636, 20.178], [5.237, 4.94, 15.13], [9.492, 9.411, 19.745], [2.864, 2.227, 18.209], [9.142, 0.69, 23.844], [5.35, 7.685, 20.018], [1.625, 7.702, 18.506], [10.442, 5.936, 23.477], [0.291, 6.279, 18.001], [2.529, 4.188, 22.374], [5.194, 9.434, 23.472], [6.66, 2.438, 22.086], [1.414, 9.437, 22.09], [6.788, 4.211, 18.693], [2.787, 0.604, 20.202], [6.34, 4.183, 23.904], [3.056, 9.53, 18.112], [9.188, 2.442, 21.892], [5.191, 5.935, 23.48], [2.526, 0.688, 22.372], [3.939, 2.444, 21.893], [9.576, 5.935, 19.773], [7.781, 7.686, 22.373], [4.124, 2.45, 19.768], [1.41, 5.936, 22.083], [0.099, 2.058, 17.608], [5.347, 4.129, 20.105], [8.058, 7.708, 20.221], [9.499, 2.437, 19.83], [9.146, 4.194, 23.85], [3.942, 9.434, 21.887], [1.409, 2.437, 22.082], [0.44, 9.409, 18.265], [2.827, 7.785, 20.211], [2.856, 4.163, 20.193], [0.054, 4.12, 19.599], [1.538, 0.661, 18.426], [8.163, 9.342, 18.164], [10.441, 9.436, 23.479], [4.17, 5.873, 19.793], [1.091, 7.684, 23.9], [1.085, 0.688, 23.901], [5.191, 2.437, 23.478], [5.34, 0.68, 19.884], [1.089, 4.184, 23.9], [8.084, 4.182, 20.278], [3.898, 7.687, 23.842], [4.277, 9.429, 19.785], [10.44, 2.437, 23.476], [6.803, 7.59, 18.589], [7.873, 5.403, 14.408], [6.827, 0.614, 18.469], [6.665, 9.435, 22.08], [9.188, 5.938, 21.891], [1.653, 4.205, 17.726], [9.519, 6.609, 16.03], [2.754, 3.183, 15.559], [6.898, 7.0, 16.215], [2.756, 5.317, 14.116], [8.633, 3.595, 12.943], [9.452, 2.155, 14.699], [8.194, 5.939, 18.325], [6.52, 9.397, 15.452], [5.042, 2.654, 15.767], [1.31, 1.72, 14.514], [1.938, 0.241, 16.249], [6.924, 8.192, 11.392], [5.651, 5.861, 18.315], [4.237, 9.576, 15.555], [10.445, 7.175, 14.109], [10.187, 4.387, 16.185], [8.116, 2.456, 18.335]]}, "structure_after_r2SCAN": {"cell_angstrom": [10.5, 10.5, 29.0], "elements": "Si Si O O Si O O Si O Si Si Si O O O O Si Si O O O O Si O O O O O Si O Si O O O O O Si O Si O Si O O O O O O O O O Si O Si Si Si Si O Si O O O O O Si Si O O O O O O Si O O O O O O Hf O O O O O Hf O O Hf O Hf O O Hf O O O Hf Hf O Hf Hf O O Hf O O O O Hf Hf O Hf Hf Hf O O O O Hf O O O O O O O Hf O Hf Hf O O Hf O O O O Hf Hf Hf O Hf O O La La O O Tl La O O La La La O Tl O O O O O", "tags": "100111101110010111010010101001011010100111000111111010001110000100111010112212212112222221111121121222211212222121211112221111112122212121211122111111111111111111", "positions_angstrom": [[7.654, 4.828, 15.666], [10.06, 7.42, 6.195], [2.42, 7.739, 7.333], [3.552, 7.9, 9.612], [9.806, 8.038, 13.095], [0.26, 3.351, 9.175], [9.175, 5.842, 9.6], [6.4, 3.985, 6.741], [8.336, 3.552, 10.324], [2.896, 1.478, 11.812], [6.007, 2.072, 12.003], [7.18, 6.887, 5.889], [9.618, 8.591, 7.247], [4.519, 1.465, 11.908], [2.889, 2.609, 8.258], [1.152, 9.654, 10.231], [9.575, 2.504, 9.935], [7.896, 4.835, 9.428], [6.654, 5.325, 5.799], [10.332, 4.717, 11.806], [2.307, 5.9, 5.538], [6.117, 7.909, 5.158], [5.192, 4.869, 10.833], [0.992, 3.598, 6.732], [4.27, 4.031, 9.835], [8.722, 7.001, 5.329], [9.762, 7.29, 11.62], [6.251, 1.048, 8.305], [8.091, 9.01, 7.612], [5.781, 3.731, 11.833], [3.432, 8.661, 8.184], [2.415, 1.336, 10.278], [2.497, -0.006, 12.47], [0.709, 1.144, 8.179], [6.524, 5.502, 10.103], [4.889, 4.062, 7.311], [10.339, 5.962, 10.84], [2.571, 5.163, 8.012], [4.986, 8.916, 5.783], [1.415, 6.266, 10.328], [1.721, 0.306, 9.222], [0.211, 9.374, 12.742], [0.806, 8.001, 5.291], [0.138, 6.085, 6.956], [6.625, 2.439, 6.16], [2.615, 7.146, 16.397], [6.828, 1.185, 10.838], [8.101, 3.439, 16.572], [10.018, 1.752, 11.244], [8.74, 1.497, 8.957], [2.829, 6.97, 10.761], [2.778, 10.134, 8.176], [1.516, 9.365, 11.815], [1.266, 2.675, 8.066], [3.678, 4.028, 8.378], [6.469, 0.862, 6.68], [4.118, 6.034, 11.319], [3.576, 8.452, 16.354], [6.787, 1.923, 13.385], [7.447, 4.266, 7.941], [7.717, 10.283, 6.624], [4.834, 8.659, 7.389], [3.55, 8.438, 5.096], [7.404, 0.726, 9.391], [1.484, 5.181, 6.786], [7.299, 7.582, 7.374], [2.216, 2.522, 12.797], [7.773, 9.6, 9.134], [8.291, 8.435, 13.485], [5.354, 0.035, 5.756], [2.392, 7.994, 11.94], [2.321, 7.546, 5.719], [6.561, 8.551, 18.123], [7.478, 0.088, 16.414], [4.812, 3.395, 23.872], [7.257, 6.889, 23.919], [6.471, 1.795, 18.201], [7.577, 5.137, 22.107], [8.694, -0.11, 22.387], [3.858, 5.359, 18.249], [4.856, 5.134, 21.911], [1.008, 0.042, 19.83], [1.014, 6.904, 20.132], [10.111, 8.637, 21.91], [8.695, 3.388, 22.393], [10.065, 6.89, 23.868], [4.811, -0.11, 23.862], [3.446, 6.886, 22.389], [7.252, -0.115, 23.912], [9.987, 2.276, 16.514], [8.959, -0.134, 20.196], [6.164, 4.434, 15.247], [10.367, 8.647, 19.76], [3.78, 1.425, 18.217], [10.059, -0.108, 23.864], [6.252, 6.908, 20.048], [2.478, 6.912, 18.613], [11.359, 5.137, 23.496], [1.19, 5.471, 18.109], [3.446, 3.389, 22.393], [6.11, 8.635, 23.491], [7.576, 1.64, 22.105], [2.331, 8.638, 22.109], [7.675, 3.435, 18.747], [3.674, -0.243, 20.174], [7.256, 3.384, 23.923], [3.89, 8.615, 18.045], [10.104, 1.643, 21.911], [6.108, 5.136, 23.499], [3.442, -0.111, 22.392], [4.855, 1.645, 21.912], [10.472, 5.14, 19.803], [8.697, 6.887, 22.393], [5.031, 1.665, 19.785], [2.327, 5.137, 22.102], [1.116, 1.299, 17.349], [6.244, 3.36, 20.157], [8.98, 6.923, 20.236], [10.334, 1.642, 19.879], [10.063, 3.395, 23.869], [4.859, 8.635, 21.906], [2.326, 1.638, 22.102], [1.307, 8.611, 18.302], [3.735, 6.99, 20.252], [3.752, 3.384, 20.181], [0.914, 3.284, 19.562], [2.434, -0.123, 18.354], [9.034, 8.584, 18.195], [11.358, 8.637, 23.498], [5.082, 5.112, 19.813], [2.007, 6.885, 23.919], [2.002, -0.111, 23.92], [6.108, 1.638, 23.498], [6.226, -0.109, 19.888], [2.006, 3.385, 23.919], [8.979, 3.379, 20.31], [4.815, 6.888, 23.861], [5.143, 8.64, 19.769], [11.357, 1.638, 23.496], [7.712, 6.825, 18.63], [8.832, 4.802, 14.566], [7.673, -0.148, 18.45], [7.582, 8.636, 22.099], [10.105, 5.14, 21.91], [2.582, 3.451, 17.807], [10.559, 6.027, 16.055], [3.737, 2.535, 15.585], [7.866, 6.332, 16.374], [3.813, 4.973, 14.492], [9.372, 3.04, 12.985], [10.147, 1.558, 14.75], [9.102, 5.143, 18.363], [7.14, 8.533, 15.524], [5.972, 2.055, 15.759], [2.054, 1.184, 14.789], [2.798, -0.617, 16.211], [6.954, 8.142, 11.337], [6.558, 5.084, 18.351], [4.883, 8.378, 15.444], [10.544, 7.253, 14.253], [11.212, 3.731, 16.128], [9.049, 1.663, 18.293]]}, "run_times": ["melt and quench of 2 cells with the learned potential PET-MAD, 64 runs (162 atoms): 4,202 to 8,250 s each on 4 vCPUs (AMD EPYC).", "r²SCAN relaxation, 127 runs (162 atoms): 141 to 1,299 s each on 16 vCPUs (AMD EPYC, Intel Xeon).", "HSE06 single point, 4 runs (162 atoms): 503 to 770 s each on 16 vCPUs (AMD EPYC, Intel Xeon)."]}